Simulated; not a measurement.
{"formula": "AuCrO2", "space_group": "R-3m", "property": "magnetic ordering temperature, exchange couplings and magnons", "method": {"name": "r²SCAN+U (U = 1 eV on Cr) fit to collinear orders' energies, with a classical Monte Carlo", "program": "The DFT code and UppASD 6.0.2", "known_error": "On oxides and fluorides with a U it was mostly too low, and came within a quarter of the measured ordering temperature for 7 of 9 in our first test but only 1 of 11 in a second, where it gave 0.1 to 2 times the measured one, and it was far too high for a ferromagnetic iodide."}, "notes": ["The couplings are from the energies of collinear orders, with the relaxed crystal held. 16 runs were made, in cells of up to 16 atoms. The k-meshes have 48 to 135 points.", "The magnons are from linear spin-wave theory without anisotropy.", "The Curie–Weiss temperature is much rougher than an ordering temperature, and can have the wrong sign where couplings compete.", "A coupling's neighbours are the number of such pairs that an atom of its first site has, on average.", "With the same couplings, quantum spins S would have mean-field and Curie–Weiss temperatures (S + 1)/S times as large as these classical ones.", "With a U the couplings and magnons may still be too strong. Classical spins order too low, which can hide that in the temperature.", "The values leave out spin–orbit coupling.", "The remaining notes are on the crystal's structure and ground state.", "In our tests on oxides, the gap in r²SCAN with a U missed measured ones by 0.5 eV on average, and was about as often too wide as too narrow.", "With spin–orbit coupling a gap in r²SCAN+U is usually too narrow, so it needn't be nearer the real one than the gap without.", "r²SCAN+U can choose the wrong magnetic order, or give one to a crystal that really has none."], "caution": "Some of these results are doubtful; see the notes after them.", "structure": {"cell": {"a": 3.019, "c": 18.325}, "sites": [["Au", "3a", 0, 0, 0], ["Cr", "3b", 0, 0, 0.5], ["O", "6c", 0, 0, 0.1133]], "relaxed_in": "r²SCAN+U (U = 1 eV on Cr)", "starting_structure": "a calculated one from the Open Quantum Materials Database"}, "values": {"neel_temperature_K": 48, "mean_field_temperature_K": 66, "curie_weiss_temperature_K": 34, "model_keeps_the_order": true, "magnon_bandwidth_meV": 16, "fastest_magnon_speed_km_per_s": 2.5, "slowest_magnon_speed_km_per_s": 1.5, "mean_spins_with_what_they_induce_μB": {"Cr": 3.0}, "chief_couplings": [{"pair": "Cr–Cr", "distance_Å": 3.02, "neighbours": 6, "spins": "parallel", "J_meV": 2.41}, {"pair": "Cr–Cr", "distance_Å": 6.04, "neighbours": 6, "spins": "parallel", "J_meV": -0.26}, {"pair": "Cr–Cr", "distance_Å": 6.35, "neighbours": 6, "spins": "opposed", "J_meV": -0.43}, {"pair": "Cr–Cr", "distance_Å": 7.03, "neighbours": 6, "spins": "opposed", "J_meV": -0.26}]}, "ground_state": {"method": "r²SCAN+U", "program": "dft", "energy_above_hull_meV_per_atom": 0, "magnetic_order": "antiferromagnetic"}, "notes_on_the_results": {"notes": ["They are fitted to E = −Σ J e·e over pairs of unit vectors, so a positive J favours parallel spins. There are 5 couplings, out to 7.0 Å, which take in those of longer bonds. Of the couplings, 1 is too small to tell from none, and taken as none. The fit misses the energies by 0.35 meV per spin, where those energies span 12 meV per spin. So large a misfit could hide weak couplings that matter, so the results are rough.", "All of one atom's couplings add up to: Cr +17.0 meV. In such a sum each counts as positive where it favours this order. In the model, parallel spins lie 4.1 meV per spin above this order, with the structure held.", "In the model this order is stable against every small turn, so no spiral, canting or other order lies lower."]}, "run_times": {"this_property": ["r²SCAN+U single point, 16 runs (spin-polarised): from 8 s (8 atoms, 121 k-points) to 32 s (16 atoms, 48 k-points) on 4 vCPUs (Intel Xeon), summing to 5.2 min.", "UppASD, classical Heisenberg Monte Carlo temperature scan with the model's ground state and spin waves (2 spins and 24 couplings per cell, supercells of some thousands of spins): 26 s on 16 vCPUs (AMD EPYC).", "Together these used 28 vCPU-minutes."]}}